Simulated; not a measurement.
{"formula": "C16H13NO3", "space_group": "P-1", "property": "Bader charges", "method": {"name": "r²SCAN+rVV10, with Bader's analysis of the density", "program": "our DFT code", "known_error": "In our tests on over 100 crystals, our DFT code's and VASP's mean charges of an element differed by 0.01 e in the median, and by about 0.3 e at most, in perchlorates, where our DFT code's match a calculation with all the electrons."}, "notes": ["Sites are numbered by element in the order of the structure's list, and are given only where an element's atoms differ by 0.05 e or more.", "A Bader charge is not an oxidation state: in a salt it's usually smaller, and in an alloy it also counts how the atoms share the space.", "Our own script averages the atoms' charges, and gives any maximum of the density on a bond between two like atoms of a non-metal or metalloid to those atoms."], "caution": "The crystal's structure or ground state is in some doubt; see the notes after the results.", "structure": {"cell": {"a": 6.941, "b": 7.533, "c": 11.549, "alpha": 82.52, "beta": 79.81, "gamma": 86.8}, "sites": [["C", "2i", 0.0095, 0.0298, 0.2319], ["C", "2i", 0.0127, 0.0748, 0.6553], ["C", "2i", 0.0562, 0.2246, 0.0103], ["C", "2i", 0.0656, 0.3259, 0.8956], ["C", "2i", 0.0922, 0.4959, 0.257], ["C", "2i", 0.1054, 0.598, 0.14], ["C", "2i", 0.13, 0.7947, 0.9122], ["C", "2i", 0.1459, 0.8387, 0.3852], ["C", "2i", 0.2025, 0.0452, 0.1621], ["C", "2i", 0.2211, 0.1446, 0.0501], ["C", "2i", 0.2627, 0.325, 0.3962], ["C", "2i", 0.2874, 0.6185, 0.0613], ["C", "2i", 0.2999, 0.7105, 0.951], ["C", "2i", 0.3353, 0.8534, 0.3155], ["C", "2i", 0.3634, 0.9556, 0.2075], ["C", "2i", 0.4727, 0.2783, 0.4077], ["H", "2i", 0.1274, 0.7581, 0.4713], ["H", "2i", 0.1592, 0.0835, 0.6038], ["H", "2i", 0.1795, 0.206, 0.3963], ["H", "2i", 0.1867, 0.4015, 0.4659], ["H", "2i", 0.2163, 0.4201, 0.7533], ["H", "2i", 0.3637, 0.1592, -0.0056], ["H", "2i", 0.4177, 0.5592, 0.0922], ["H", "2i", 0.4374, 0.7224, 0.8899], ["H", "2i", 0.4592, 0.7819, 0.347], ["H", "2i", 0.477, 0.1799, 0.4855], ["H", "2i", 0.4495, 0.6043, 0.5817], ["H", "2i", 0.4481, 0.781, 0.6691], ["H", "2i", 0.5096, 0.9682, 0.1562], ["O", "2i", 0.0635, 0.5314, 0.6736], ["O", "2i", 0.2404, 0.3429, 0.8268], ["O", "2i", 0.2645, 0.4331, 0.2826], ["N", "2i", 0.1504, 0.8904, 0.8051]], "relaxed_in": "r²SCAN+rVV10", "starting_structure": "a measured one from the Crystallography Open Database"}, "values": {"mean_charges_e": {"C": 0.22, "H": 0.1, "O": -1.2, "N": -1.27}, "charges_of_unlike_sites_e": {"C1": 0.55, "C2": -0.04, "C3": 0.0, "C4": 0.63, "C5": 1.58, "C6": 0.02, "C7": 0.58, "C8": -0.05, "C9": -0.01, "C10": -0.03, "C11": 0.42, "C12": -0.04, "C13": -0.02, "C14": -0.03, "C15": -0.03, "C16": -0.02, "H1": 0.08, "H2": 0.06, "H3": 0.05, "H4": 0.06, "H5": 0.64, "H6": 0.09, "H7": 0.09, "H8": 0.06, "H9": 0.05, "H10": 0.01, "H11": 0.01, "H12": 0.07, "H13": 0.08, "O1": -1.24, "O2": -1.2, "O3": -1.16}, "mean_basin_volumes_Å3": {"C": 9.4, "H": 6.1, "O": 16.1, "N": 16.0}}, "ground_state": {"method": "r²SCAN+rVV10", "program": "our DFT code", "energy_above_hull_meV_per_atom": 181, "magnetic_order": "none"}, "notes_on_the_results": {"notes": ["The remaining notes are on the crystal's structure and ground state.", "Its volume ends 8% smaller than in the measured structure from which it began. The calculation leaves out thermal and zero-point expansion.", "In our tests on crystals of molecules, so narrow a gap in r²SCAN+rVV10 was typically 25 to 40% narrower than HSE06's, which may itself be too narrow."]}, "run_times": {"this_property": ["Our DFT code, r²SCAN+rVV10 single point with Bader charges (66 atoms, 80 k-points): 88 s on 16 vCPUs (Intel Xeon)."]}}